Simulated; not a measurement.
{"formula": "Cs2Cd2AsP", "space_group": "P4mm", "property": "effective masses", "method": {"name": "r²SCAN+rVV10 without spin–orbit coupling or phonons, as the bare bands' conductivity masses, averaged over each edge's carriers at 300 K", "program": "The DFT code and BoltzTraP2 26.3.1", "known_error": "In our tests against HSE06 with spin–orbit coupling, r²SCAN's mean masses were 8% off for the electrons of 12 semiconductors and 13% off for the holes of nine, which were mostly too light."}, "notes": ["A carrier's mass is the harmonic mean over directions.", "The distance to the next band is the least at one k-point, among the states within 0.1 eV of the edge.", "Spin–orbit coupling splits a degenerate valence top, and can make the holes' density-of-states mass lighter."], "caution": "The crystal's structure or ground state is in some doubt; see the notes after the results.", "values": {"electron_mass_mₑ": 0.27, "electron_masses_by_direction_mₑ": {"in the ab plane": 0.19, "along c": 1.3}, "electron_density_of_states_mass_mₑ": 0.35, "effective_density_of_conduction_states_at_300_K_per_cm3": 5.3e+18, "conduction_bottom_at": "Γ", "distance_to_the_next_conduction_band_eV": 0.53, "hole_mass_mₑ": 0.52, "hole_masses_by_direction_mₑ": {"in the ab plane": 0.36, "along c": 4.2}, "hole_density_of_states_mass_mₑ": 1.6, "effective_density_of_valence_states_at_300_K_per_cm3": 5.1e+19, "valence_top_at": "Z", "distance_to_the_next_valence_band_eV": 0.0}, "structure": {"cell": {"a": 4.581, "c": 8.558}, "sites": [["Cs", "1a", 0, 0, 0], ["Cs", "1b", 0.5, 0.5, 0.2891], ["Cd", "2c", 0.5, 0, 0.6503], ["As", "1a", 0, 0, 0.4641], ["P", "1b", 0.5, 0.5, 0.8257]], "relaxed_in": "r²SCAN+rVV10", "starting_structure": "a calculated one from the Open Quantum Materials Database"}, "ground_state": {"method": "r²SCAN+rVV10", "program": "dft", "energy_above_hull_meV_per_atom": 2, "magnetic_order": "none"}, "notes_on_the_results": {"notes": ["Two bands meet at the valence top, to within 5 meV.", "The remaining notes are on the crystal's structure and ground state.", "The crystal's strongest bonds, judged by their lengths, formed layers before its relaxation, and now form a three-dimensional network.", "At its size, the gap in r²SCAN+rVV10 is typically 20 to 40% too narrow, by our tests, and can be under half the real one."]}, "run_times": {"this_property": ["r²SCAN+rVV10 single point with band energies, 3 runs (6 atoms, 128 k-points): from 6 s (bands at 1 k-point) to 17 s (bands at 92 k-points) on 4 vCPUs (AMD EPYC), summing to 34 s.", "r²SCAN+rVV10 single point with band energies, 4 runs (6 atoms, 128 k-points): from 9 s (bands at 208 k-points) to 17 s (bands at 320 k-points) on 16 vCPUs (AMD EPYC), summing to 47 s.", "BoltzTraP2, band interpolation and Boltzmann transport (6 atoms, 3 bands, 560 irreducible k-points): 14 s on 4 vCPUs (Intel Xeon).", "Together these used 16 vCPU-minutes."]}}